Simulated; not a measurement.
{"formula": "Bi2TiO5", "space_group": "Cmc2_1", "property": "shifts of the vibrations at Γ with pressure", "method": {"name": "harmonic modes at Γ, from force constants by perturbation theory in r²SCAN, in cells with 2% less and more volume, with the shape and atoms relaxed", "program": "The DFT code, with our own scripts for the modes and their slopes", "known_error": "In our tests on 14 insulators without moments, half of 62 measured slopes, all under 10 cm⁻¹ per GPa, were met within 0.4, and nine in ten within 1.1."}, "notes": ["A Grüneisen parameter is −d ln ν/d ln V, and a slope is that times the frequency over the bulk modulus, both at zero pressure and 0 K.", "In our tests, two codes' Grüneisen parameters differed by up to 0.15 for lines above 170 cm⁻¹, and mostly by up to 0.4 for those from 90 to 150, and none under 90 was compared. For a line near 90 cm⁻¹ that pressure softens fast, they were −5.9 and −4.4.", "Polar modes are taken at their transverse frequencies.", "The vibrations are calculated without spin–orbit coupling, which can shift them with such heavy atoms.", "The remaining notes are on the crystal's structure and ground state.", "With spin–orbit coupling a gap in r²SCAN is usually too narrow, so it needn't be nearer the real one than the gap without."], "caution": "Some of these results are doubtful; see the notes after them.", "values": {"highest_mode_slope_cm-1_per_GPa": -8.8, "highest_mode_gruneisen_parameter": -0.39, "least_gruneisen_parameter_of_modes_from_50_cm-1": null, "modes": [{"frequency_cm-1": 59, "symmetry": "B2", "allowed_in": "Raman and infrared", "gruneisen_parameter": 0.9, "slope_cm-1_per_GPa": 1.3, "kinetic_energy_and_motion": "Bi 88%"}, {"frequency_cm-1": 59, "symmetry": "B1", "allowed_in": "Raman and infrared", "gruneisen_parameter": null, "slope_cm-1_per_GPa": null, "kinetic_energy_and_motion": "Bi 81%, O 18%"}, {"frequency_cm-1": 64, "symmetry": "A2", "allowed_in": "Raman", "gruneisen_parameter": -1.7, "slope_cm-1_per_GPa": -2.8, "kinetic_energy_and_motion": "Bi 95%"}, {"frequency_cm-1": 71, "symmetry": "A1", "allowed_in": "Raman and infrared", "gruneisen_parameter": 2.1, "slope_cm-1_per_GPa": 3.9, "kinetic_energy_and_motion": "Bi 43%, O 29%, Ti 28%"}, {"frequency_cm-1": 86, "symmetry": "A2", "allowed_in": "Raman", "gruneisen_parameter": 0.6, "slope_cm-1_per_GPa": 1.2, "kinetic_energy_and_motion": "Bi 93%"}, {"frequency_cm-1": 97, "symmetry": "A1", "allowed_in": "Raman and infrared", "gruneisen_parameter": null, "slope_cm-1_per_GPa": null, "kinetic_energy_and_motion": "Bi 57%, O 37%"}, {"frequency_cm-1": 104, "symmetry": "A2", "allowed_in": "Raman", "gruneisen_parameter": 0.1, "slope_cm-1_per_GPa": 0.1, "kinetic_energy_and_motion": "Bi 92%"}, {"frequency_cm-1": 108, "symmetry": "B1", "allowed_in": "Raman and infrared", "gruneisen_parameter": 1.2, "slope_cm-1_per_GPa": 3.5, "kinetic_energy_and_motion": "O 70%, Bi 22%"}, {"frequency_cm-1": 113, "symmetry": "A1", "allowed_in": "Raman and infrared", "gruneisen_parameter": 1.4, "slope_cm-1_per_GPa": 4.1, "kinetic_energy_and_motion": "Bi 69%, O 24%"}, {"frequency_cm-1": 118, "symmetry": "A2", "allowed_in": "Raman", "gruneisen_parameter": -0.8, "slope_cm-1_per_GPa": -2.3, "kinetic_energy_and_motion": "O 75%, Ti 17%"}, {"frequency_cm-1": 124, "symmetry": "B2", "allowed_in": "Raman and infrared", "gruneisen_parameter": 1.0, "slope_cm-1_per_GPa": 3.1, "kinetic_energy_and_motion": "Ti 39%, O 39%, Bi 22%"}, {"frequency_cm-1": 132, "symmetry": "B1", "allowed_in": "Raman and infrared", "gruneisen_parameter": 0.8, "slope_cm-1_per_GPa": 2.6, "kinetic_energy_and_motion": "Bi 51%, O 37%"}, {"frequency_cm-1": 139, "symmetry": "A1", "allowed_in": "Raman and infrared", "gruneisen_parameter": 2.3, "slope_cm-1_per_GPa": 8.2, "kinetic_energy_and_motion": "O 76%, Ti 17%"}, {"frequency_cm-1": 153, "symmetry": "B2", "allowed_in": "Raman and infrared", "gruneisen_parameter": 0.9, "slope_cm-1_per_GPa": 3.6, "kinetic_energy_and_motion": "Bi 89%"}, {"frequency_cm-1": 157, "symmetry": "A2", "allowed_in": "Raman", "gruneisen_parameter": 0.7, "slope_cm-1_per_GPa": 2.9, "kinetic_energy_and_motion": "O 93%"}, {"frequency_cm-1": 164, "symmetry": "B1", "allowed_in": "Raman and infrared", "gruneisen_parameter": 0.1, "slope_cm-1_per_GPa": 0.5, "kinetic_energy_and_motion": "Bi 56%, O 37%"}, {"frequency_cm-1": 202, "symmetry": "A1", "allowed_in": "Raman and infrared", "gruneisen_parameter": 0.76, "slope_cm-1_per_GPa": 3.9, "kinetic_energy_and_motion": "O 58%, Bi 35%"}, {"frequency_cm-1": 214, "symmetry": "B2", "allowed_in": "Raman and infrared", "gruneisen_parameter": 0.24, "slope_cm-1_per_GPa": 1.3, "kinetic_energy_and_motion": "O 79%"}, {"frequency_cm-1": 227, "symmetry": "B1", "allowed_in": "Raman and infrared", "gruneisen_parameter": 0.69, "slope_cm-1_per_GPa": 4.0, "kinetic_energy_and_motion": "O 98%"}, {"frequency_cm-1": 233, "symmetry": "A1", "allowed_in": "Raman and infrared", "gruneisen_parameter": -0.21, "slope_cm-1_per_GPa": -1.2, "kinetic_energy_and_motion": "O 80%, Ti 19%"}, {"frequency_cm-1": 245, "symmetry": "B2", "allowed_in": "Raman and infrared", "gruneisen_parameter": 1.02, "slope_cm-1_per_GPa": 6.4, "kinetic_energy_and_motion": "O 87%"}, {"frequency_cm-1": 251, "symmetry": "B1", "allowed_in": "Raman and infrared", "gruneisen_parameter": 0.33, "slope_cm-1_per_GPa": 2.1, "kinetic_energy_and_motion": "O 93%"}, {"frequency_cm-1": 262, "symmetry": "A2", "allowed_in": "Raman", "gruneisen_parameter": -0.07, "slope_cm-1_per_GPa": -0.5, "kinetic_energy_and_motion": "O 56%, Ti 43%"}, {"frequency_cm-1": 285, "symmetry": "A2", "allowed_in": "Raman", "gruneisen_parameter": 0.01, "slope_cm-1_per_GPa": 0.1, "kinetic_energy_and_motion": "O 97%"}, {"frequency_cm-1": 289, "symmetry": "A1", "allowed_in": "Raman and infrared", "gruneisen_parameter": 0.48, "slope_cm-1_per_GPa": 3.6, "kinetic_energy_and_motion": "O 82%"}, {"frequency_cm-1": 290, "symmetry": "B2", "allowed_in": "Raman and infrared", "gruneisen_parameter": -0.35, "slope_cm-1_per_GPa": -2.6, "kinetic_energy_and_motion": "O 86%"}, {"frequency_cm-1": 312, "symmetry": "A2", "allowed_in": "Raman", "gruneisen_parameter": 0.9, "slope_cm-1_per_GPa": 7.2, "kinetic_energy_and_motion": "O 99%"}, {"frequency_cm-1": 323, "symmetry": "B1", "allowed_in": "Raman and infrared", "gruneisen_parameter": 0.2, "slope_cm-1_per_GPa": 1.6, "kinetic_energy_and_motion": "O 84%"}, {"frequency_cm-1": 323, "symmetry": "B2", "allowed_in": "Raman and infrared", "gruneisen_parameter": 0.28, "slope_cm-1_per_GPa": 2.4, "kinetic_energy_and_motion": "O 78%, Ti 21%"}, {"frequency_cm-1": 382, "symmetry": "A1", "allowed_in": "Raman and infrared", "gruneisen_parameter": -0.52, "slope_cm-1_per_GPa": -5.1, "kinetic_energy_and_motion": "O 97%"}, {"frequency_cm-1": 396, "symmetry": "A1", "allowed_in": "Raman and infrared", "gruneisen_parameter": -0.96, "slope_cm-1_per_GPa": -9.8, "kinetic_energy_and_motion": "O 96%"}, {"frequency_cm-1": 414, "symmetry": "B1", "allowed_in": "Raman and infrared", "gruneisen_parameter": 0.54, "slope_cm-1_per_GPa": 5.8, "kinetic_energy_and_motion": "O 88%"}, {"frequency_cm-1": 428, "symmetry": "B2", "allowed_in": "Raman and infrared", "gruneisen_parameter": -0.13, "slope_cm-1_per_GPa": -1.4, "kinetic_energy_and_motion": "O 96%"}, {"frequency_cm-1": 439, "symmetry": "A2", "allowed_in": "Raman", "gruneisen_parameter": 0.91, "slope_cm-1_per_GPa": 10.2, "kinetic_energy_and_motion": "O 100%"}, {"frequency_cm-1": 445, "symmetry": "A1", "allowed_in": "Raman and infrared", "gruneisen_parameter": 0.79, "slope_cm-1_per_GPa": 9.0, "kinetic_energy_and_motion": "Ti 57%, O 43%"}, {"frequency_cm-1": 497, "symmetry": "B1", "allowed_in": "Raman and infrared", "gruneisen_parameter": -0.24, "slope_cm-1_per_GPa": -3.1, "kinetic_energy_and_motion": "O 91%"}, {"frequency_cm-1": 518, "symmetry": "B2", "allowed_in": "Raman and infrared", "gruneisen_parameter": 0.43, "slope_cm-1_per_GPa": 5.7, "kinetic_energy_and_motion": "Ti 60%, O 40%"}, {"frequency_cm-1": 537, "symmetry": "B2", "allowed_in": "Raman and infrared", "gruneisen_parameter": 0.65, "slope_cm-1_per_GPa": 8.9, "kinetic_energy_and_motion": "O 88%"}, {"frequency_cm-1": 558, "symmetry": "A2", "allowed_in": "Raman", "gruneisen_parameter": -0.08, "slope_cm-1_per_GPa": -1.1, "kinetic_energy_and_motion": "O 97%"}, {"frequency_cm-1": 665, "symmetry": "B2", "allowed_in": "Raman and infrared", "gruneisen_parameter": 0.47, "slope_cm-1_per_GPa": 8.1, "kinetic_energy_and_motion": "O 75%, Ti 25%; stretches Ti–O"}, {"frequency_cm-1": 670, "symmetry": "A1", "allowed_in": "Raman and infrared", "gruneisen_parameter": -0.04, "slope_cm-1_per_GPa": -0.7, "kinetic_energy_and_motion": "O 80%, Ti 20%; stretches Ti–O"}, {"frequency_cm-1": 687, "symmetry": "A2", "allowed_in": "Raman", "gruneisen_parameter": 0.55, "slope_cm-1_per_GPa": 9.7, "kinetic_energy_and_motion": "O 64%, Ti 36%; stretches Ti–O"}, {"frequency_cm-1": 747, "symmetry": "B1", "allowed_in": "Raman and infrared", "gruneisen_parameter": 0.44, "slope_cm-1_per_GPa": 8.3, "kinetic_energy_and_motion": "O 69%, Ti 30%; stretches Ti–O"}, {"frequency_cm-1": 797, "symmetry": "A1", "allowed_in": "Raman and infrared", "gruneisen_parameter": 0.28, "slope_cm-1_per_GPa": 5.6, "kinetic_energy_and_motion": "O 84%, Ti 16%; stretches Ti–O"}, {"frequency_cm-1": 865, "symmetry": "B2", "allowed_in": "Raman and infrared", "gruneisen_parameter": -0.39, "slope_cm-1_per_GPa": -8.8, "kinetic_energy_and_motion": "O 98%; stretches Ti–O"}], "bulk_modulus_GPa": 39, "percent_change_of_axes_for_1_percent_of_volume": {"a": 0.25, "b": 0.3, "c": 0.45}}, "structure": {"cell": {"a": 15.939, "b": 5.596, "c": 5.562}, "sites": [["Bi", "8b", 0.1693, 0.2063, 0], ["Ti", "4a", 0, 0.3087, 0.4531], ["O", "4a", 0, 0.4205, 0.7658], ["O", "8b", 0.094, 0.1467, 0.3856], ["O", "8b", 0.2458, 0.0297, 0.7122]], "relaxed_in": "r²SCAN", "starting_structure": "a calculated one from the Materials Project"}, "ground_state": {"method": "r²SCAN", "program": "dft", "energy_above_hull_meV_per_atom": 14, "magnetic_order": "none"}, "notes_on_the_results": {"notes": ["The lines at 59 and 97 cm⁻¹ move too unevenly on the two sides to have a single slope. Squeezing and stretching give Grüneisen parameters of 5.21 and 2.68 at 59 cm⁻¹; 2.11 and 0.50 at 97 cm⁻¹. Any other figure for such a line is the mean of the two sides', and counts as no value.", "A separate calculation of its harmonic spectrum, by frozen waves, found no imaginary mode at its own wavevectors.", "The remaining notes are on the crystal's structure and ground state.", "Only estimates put some other structures of this formula higher, so one may still be lower. They rest partly on a stored DFT result in the DFT code's r²SCAN+rVV10, shifted by a fit to the scale of the DFT code's r²SCAN, and partly on a structure that a learned potential relaxed, and DFT didn't.", "Without spin–orbit coupling, a wide gap in r²SCAN of an oxide of Bi is typically within about 10% of the measured edge of absorption."]}, "run_times": {"this_property": ["r²SCAN relaxation in a fixed cell, 6 runs (16 atoms, 200 k-points): from 14 s (2 steps) to 46 s (7 steps) on 16 vCPUs, summing to 3.4 min.", "r²SCAN DFPT Γ-point phonons with their ground state, 3 runs (16 atoms, 36 k-points): 34 to 44 s each on 16 vCPUs (AMD EPYC), summing to 1.9 min.", "Together these used 85 vCPU-minutes."]}}